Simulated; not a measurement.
{"formula": "BaSrSi2", "space_group": "Amm2", "property": "electric field gradients and quadrupole couplings", "method": {"name": "r²SCAN", "program": "dft", "known_error": "In our tests on 74 crystals, 83 quadrupole couplings of various elements lay typically 10% from the measured ones, and within 25% four times in five, though small ones can be far off."}, "notes": ["The gradients are for atoms at rest. Vzz is the tensor's principal value of largest size. A coupling is the size of eQVzz/h, for the isotope's tabulated quadrupole moment Q (Stone, IAEA, INDC(NDS)-0833, 2021). A site's number counts its element's sites in the structure's order."], "caution": "Some of these results are doubtful; see the notes after them.", "structure": {"cell": {"a": 4.099, "b": 4.933, "c": 11.8}, "sites": [["Ba", "2a", 0, 0, 0], ["Sr", "2b", 0.5, 0, 0.2758], ["Si", "2a", 0, 0, 0.7056], ["Si", "2b", 0.5, 0, 0.5855]], "relaxed_in": "r²SCAN", "starting_structure": "a calculated one from the Open Quantum Materials Database"}, "values": {"sites": {"Ba": {"Vzz_1e21_V_per_m2": -1.84, "asymmetry": 0.96, "Vzz_axis": "along b", "isotope": "137Ba", "quadrupole_coupling_size_MHz": 10.5, "highest_NQR_line_MHz": 5.99}, "Sr": {"Vzz_1e21_V_per_m2": 2.78, "asymmetry": 0.62, "isotope": "87Sr", "quadrupole_coupling_size_MHz": 20.5, "highest_NQR_line_MHz": 3.31}, "Si1": {"Vzz_1e21_V_per_m2": 3.21, "asymmetry": 0.82}, "Si2": {"Vzz_1e21_V_per_m2": -3.69, "asymmetry": 0.68}}}, "ground_state": {"method": "r²SCAN", "program": "dft", "energy_above_hull_meV_per_atom": 12, "magnetic_order": "none"}, "notes_on_the_results": {"notes": ["At Sr, Si1 and Si2, a coarser mesh of k-points may change the gradient by up to a quarter, or by 0.04 × 10²¹ V/m² where it is small.", "Where the asymmetry is near 1, Vzz's sign and axis say little.", "The remaining notes are on the crystal's structure and ground state.", "Another structure of this formula, one from our own calculations in space group Pmmn, lies 11 meV per atom below the crystal."]}, "run_times": {"this_property": ["r²SCAN single point with electric field gradients, 2 runs (4 atoms): 14 s (3,234 k-points) and 26 s (8,400 k-points) on 16 vCPUs (AMD EPYC)."]}}